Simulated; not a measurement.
{"material": "amorphous Ta₂O₅", "defect": "Mo in place of Ta", "method": "These results are calculated by density functional theory, in the hybrid HSE06 unless a key names another functional. The film is modelled by 6 periodic cells, with no surface, which were chosen from 8 for a low energy and a wide gap. First the learned potential PET-MAD-S 1.6 quenched them from the melt at about 70 K/ps, with springs to keep hot anions from pairing. r²SCAN then aged each by keeping whichever of over 100 local disturbances lowered it, and r²SCAN+rVV10 relaxed it to zero stress. Plain r²SCAN then relaxed its atoms once more. Each site is a random Ta atom of a cell. The film only relaxes about the defect, and isn't melted or annealed with it, so an impurity that was there during growth may be bonded otherwise. Our plane-wave PAW DFT code relaxed each charge at fixed volume and spin, first in r²SCAN (500 eV) from distorted starts and from the neighbouring charges' structures, and then in HSE06 (450 eV) from the best of those, at Γ. Spin–orbit coupling and zero-point motion are left out. Charged cells have Kumagai and Oba's correction, and vertical levels that of Gake et al., both in our own code, with the film's dielectric constants from perturbation theory in r²SCAN, at Γ in one to three of its cells.", "known_error": "In our tests, mostly on vacancies, H and main-group guests in oxides and nitrides, a site's thermodynamic level in HSE06 moved by 0.05 eV in VASP at the same structures (root mean square), by 0.2 in a cell four times as large, and by 0.2 with 60% more starts, which moved a mean of six sites by 0.1. Most hardly moved, and a few by 1 eV or more. Those starts moved HSE06's vertical levels by 0.4 eV, and formation energies in both HSE06 and r²SCAN by 0.2, apart from two sites in Si₃N₄. Where we compared them, HSE06's gaps of such cells lay from about 1.5 eV under measured ones (SiO₂ and AlN) to about 1 over (Nb₂O₅), so whether a level near an edge is in a real film's gap isn't settled.", "check_against_measurements": "In HSE06, eleven vertical levels in amorphous oxides were 0.9 eV from measured absorption, photoemission and detrapping energies (root mean square), which misses our bar of 0.6, though an absorption also has the attraction that these leave out. The error in a change was 1.2 eV, against 2.1 for predicting none. HSE06's thermodynamic levels in two silicate glasses failed against redox potentials in melts: under 80% of pairs were in order, and changes were worse than predicting none. A melt compensates each charge and these cells don't, and the errors follow the defect's charge, by about 1 eV for each unit.", "definitions": "A level is the Fermi level at which two relaxed charges are equal in energy, whatever barrier lies between them. A vertical level keeps the atoms of its first charge, and has no attraction between electron and hole. Each method's edges are its own highest filled and lowest empty levels of the same cell with nothing added. They can be tail states, and they and the film's own traps can lie on the miscoordinated atoms that a fast quench leaves. U is the level at which a charge gains an electron less that at which it loses one. It is given only at sites where every carrier is on or beside the defect, and the spin on the Mo changes in both steps with no bond between anions made or broken, so its mean needn't be the difference of the mean levels. A carrier counts as spread if under about half of it lies in a sphere of 15 atoms' volume. So small a cell can't hold a shallow, hydrogen-like state. A state with no unpaired electron is spin-restricted. Each method has its own state of each charge, which is the lowest that it found, except that one with a spread carrier has to be 0.7 eV lower to count, and one with a carrier trapped elsewhere 0.5 eV. Charges that weren't tried can be lower, as the film itself can trap further carriers. A bond is any contact within 0.45 Å of the covalent radii's sum that no third atom bridges at over 80°. Formation energies have the Fermi level at the method's own valence edge, and exchange atoms with bcc Mo and bcc Ta. They leave out what the glass itself gained, where undoing the defect shows a gain. If the Mo held all the change, its formal valence would be the charge plus 5.", "charges_tried": ["+1", "0", "−1", "−2"], "sites": 6, "levels": [{"charges": "+1/0", "above_valence_edge_in_hse06_ev": {"mean": 2.86, "standard_deviation": 0.35, "sites": 6}, "below_conduction_edge_in_hse06_ev": {"mean": 2.02, "standard_deviation": 0.35, "sites": 6}, "above_valence_edge_by_site_in_hse06_ev": [2.69, 3.2, 2.98, 3.13, 2.24, 2.92], "above_valence_edge_in_r2scan_ev": {"mean": 2.3, "standard_deviation": 0.33, "sites": 6}}, {"charges": "0/−1", "above_valence_edge_in_hse06_ev": {"mean": 3.59, "standard_deviation": 0.34, "sites": 6}, "below_conduction_edge_in_hse06_ev": {"mean": 1.3, "standard_deviation": 0.27, "sites": 6}, "above_valence_edge_by_site_in_hse06_ev": [3.55, 3.69, 3.28, 4.2, 3.26, 3.55], "above_valence_edge_in_r2scan_ev": {"mean": 2.92, "standard_deviation": 0.31, "sites": 6}}, {"charges": "−1/−2", "above_valence_edge_in_hse06_ev": {"mean": 4.28, "standard_deviation": 0.29, "sites": 6}, "below_conduction_edge_in_hse06_ev": {"mean": 0.61, "standard_deviation": 0.32, "sites": 6}, "above_valence_edge_by_site_in_hse06_ev": [4.46, 3.97, 4.67, 4.26, 4.4, 3.92], "above_valence_edge_in_r2scan_ev": {"mean": 3.53, "standard_deviation": 0.29, "sites": 6}}], "vertical_levels": [{"from_charge": "+1", "to_charge": "0", "above_valence_edge_in_hse06_ev": {"mean": 4.0, "standard_deviation": 0.33, "sites": 6}, "below_conduction_edge_in_hse06_ev": {"mean": 0.88, "standard_deviation": 0.33, "sites": 6}, "above_valence_edge_by_site_in_hse06_ev": [3.8, 4.4, 4.08, 4.28, 3.49, 3.95]}, {"from_charge": "0", "to_charge": "+1", "above_valence_edge_in_hse06_ev": {"mean": 1.74, "standard_deviation": 0.35, "sites": 6}, "below_conduction_edge_in_hse06_ev": {"mean": 3.15, "standard_deviation": 0.35, "sites": 6}, "above_valence_edge_by_site_in_hse06_ev": [1.61, 1.93, 1.92, 1.96, 1.08, 1.93]}, {"from_charge": "0", "to_charge": "−1", "above_valence_edge_in_hse06_ev": {"mean": 4.63, "standard_deviation": 0.26, "sites": 6}, "below_conduction_edge_in_hse06_ev": {"mean": 0.25, "standard_deviation": 0.19, "sites": 6}, "above_valence_edge_by_site_in_hse06_ev": [4.64, 4.74, 4.28, 5.06, 4.5, 4.57], "notes_on_hse06": ["At 1 of the 6 sites it lies within the conduction band."]}, {"from_charge": "−1", "to_charge": "0", "above_valence_edge_in_hse06_ev": {"mean": 2.45, "standard_deviation": 0.29, "sites": 6}, "below_conduction_edge_in_hse06_ev": {"mean": 2.44, "standard_deviation": 0.24, "sites": 6}, "above_valence_edge_by_site_in_hse06_ev": [2.42, 2.59, 2.3, 2.9, 2.05, 2.44]}, {"from_charge": "−2", "to_charge": "−1", "above_valence_edge_in_hse06_ev": {"mean": 3.02, "standard_deviation": 0.11, "sites": 6}, "below_conduction_edge_in_hse06_ev": {"mean": 1.87, "standard_deviation": 0.11, "sites": 6}, "above_valence_edge_by_site_in_hse06_ev": [3.0, 3.03, 3.02, 3.12, 3.11, 2.82]}], "u_by_charge_in_hse06_ev": {"0": {"mean": 0.72, "standard_deviation": 0.31, "sites": 6}, "−1": {"mean": 0.69, "standard_deviation": 0.53, "sites": 6}}, "states_in_hse06": [{"charge": "+1", "sites_where_it_is_the_lowest_of_the_charges_tried_somewhere_in_the_gap": 6, "sites_by_unpaired_electrons": {"0": 6}, "bonds_of_the_added_Mo": {"O": {"mean_number": 5.7, "mean_length_angstrom": 1.91}}, "formation_energy_in_r2scan_ev": {"mean": 1.51, "standard_deviation": 0.27, "sites": 6}}, {"charge": "0", "sites_by_where_its_carriers_lie": {"on or beside the defect": 6}, "sites_where_it_is_the_lowest_of_the_charges_tried_somewhere_in_the_gap": 6, "sites_by_unpaired_electrons": {"1": 6}, "sites_by_element_with_most_spin": {"Mo": 6}, "spin_on_the_added_Mo_where_the_state_has_unpaired_electrons": {"mean": 0.76, "standard_deviation": 0.03, "sites": 6}, "bonds_of_the_added_Mo": {"O": {"mean_number": 5.7, "mean_length_angstrom": 1.95}}, "formation_energy_in_r2scan_ev": {"mean": 3.81, "standard_deviation": 0.21, "sites": 6}}, {"charge": "−1", "sites_by_where_its_carriers_lie": {"on or beside the defect": 6}, "sites_where_it_is_the_lowest_of_the_charges_tried_somewhere_in_the_gap": 6, "sites_by_unpaired_electrons": {"2": 6}, "sites_by_element_with_most_spin": {"Mo": 6}, "spin_on_the_added_Mo_where_the_state_has_unpaired_electrons": {"mean": 1.5, "standard_deviation": 0.06, "sites": 6}, "bonds_of_the_added_Mo": {"O": {"mean_number": 5.7, "mean_length_angstrom": 2.01}}, "formation_energy_in_r2scan_ev": {"mean": 6.73, "standard_deviation": 0.34, "sites": 6}}, {"charge": "−2", "sites_by_where_its_carriers_lie": {"on or beside the defect": 6}, "sites_where_it_is_the_lowest_of_the_charges_tried_somewhere_in_the_gap": 6, "sites_by_unpaired_electrons": {"3": 6}, "sites_by_element_with_most_spin": {"Mo": 6}, "spin_on_the_added_Mo_where_the_state_has_unpaired_electrons": {"mean": 2.26, "standard_deviation": 0.07, "sites": 6}, "bonds_of_the_added_Mo": {"O": {"mean_number": 5.8, "mean_length_angstrom": 2.1}}, "formation_energy_in_r2scan_ev": {"mean": 10.25, "standard_deviation": 0.41, "sites": 6}}], "film": {"cells": 6, "atoms_in_a_cell": {"O": 75, "Ta": 30}, "atoms_of_all_its_cells_by_number_of_bonds_in_r2scan": {"O": {"2": 305, "3": 144, "4": 1}, "Ta": {"4": 2, "5": 50, "6": 109, "7": 18, "8": 1}}, "density_in_r2scan_rvv10_g_per_cm3": 7.66, "static_dielectric_constant_in_r2scan": 22.49, "electronic_dielectric_constant_in_r2scan": 4.44, "gap_in_hse06_ev": 4.88, "gap_in_r2scan_ev": 3.78, "cells_found_to_trap_one_hole_stably_with_nothing_added_in_hse06": "6 of 6", "level_of_that_hole_above_valence_edge_in_hse06_ev": {"mean": 1.01, "standard_deviation": 0.08, "sites": 6}, "cells_found_to_trap_one_electron_stably_with_nothing_added_in_hse06": "6 of 6", "level_of_that_electron_above_valence_edge_in_hse06_ev": {"mean": 4.6, "standard_deviation": 0.14, "sites": 6}}, "run_times": ["a batch of r²SCAN relaxations in our DFT code, 72 runs (105 atoms): 13 to 693 s each on 16 vCPUs (AMD EPYC).", "a batch of HSE06 relaxations in our DFT code, 39 runs (105 atoms): 41 to 876 s each on 16 vCPUs (AMD EPYC).", "a batch of HSE06 single points in our DFT code, 6 runs (105 atoms): 358 to 982 s each on 16 vCPUs (AMD EPYC)."]}